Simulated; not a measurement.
{"title": "A matched pair for the selective deposition of HfO₂: HfCl₄, with Si(nPr)Cl₃ as the inhibitor, on Cu(111) and on HfO₂", "precursor": "HfCl₄ [hafnium tetrachloride]", "inhibitor": "Si(nPr)Cl₃ [trichloro(propyl)silane]", "co-reactant": "H₂O [water]", "series": ["Selective deposition: HfCl₄ [hafnium tetrachloride], after each inhibitor, on two surfaces. The first is bare Cu(111), and the second is amorphous HfO₂ with 6.7 OH per nm²"], "method": "Plane-wave PAW DFT, on periodic slabs. Learned potentials quenched any glass and proposed the poses and paths, and r²SCAN+rVV10 refined the lowest, so it gives the structures, bond lengths and charges. The other functionals' energies are single points on those structures, with hybrids only where the slab has a gap. A lower pose or path may exist, and only a few sorts of first reaction were searched. On a layer those were up to three sorts at what is left of the surface, and one attack on the inhibitor.", "known_errors": "Such calculations failed our test of whether they predict a measured selectivity. A kinetic rule, which we fixed beforehand, turned their energies into a call of growth on one surface, on the other, or with no selectivity. It was right for 22 of 50 published cases (44%), where always saying “no selectivity” is right for 25. Of the 25 selective cases it got 6 and had 3 backwards, and it called 9 of the other 25 selective. Where all the functionals agreed it was right for 19 of 38. On 24 further cases it got 11, as does that same guess. This tests the slabs, the energies and that rule together, and says nothing of any one energy's accuracy. The simpler comparisons of rates that are given here weren't tested themselves, and neither they nor the methods' agreement should be read as a forecast of whether or where a film grows. Each surface is one small, ideal patch, which is taken to stay as it is. A rate is that of the most reactive site that was found, however scarce, so a face with few such sites can seem as reactive as one with many. Steps, grain boundaries, dirt, later reactions, the precursor's decomposition in the gas and the growth of nuclei are left out, so a ratio of first steps' rates isn't a film's selectivity. This method's transition states missed our check against measurements: r²SCAN+rVV10 put 18 of 19, mostly of small molecules on silicon and metals, lower against the gas than experiments do, and was off by 0.38 eV on average (76% of their mean size, or 3.7 decades in a rate at 250 °C), and rev-vdW-DF2 by 0.30 eV (59%). A second check judged r²SCAN+rVV10's mean errors by pass marks that we fixed beforehand. Its measurements are mostly of small molecules, and its desorptions mostly of weakly bound ones, near 200 K. The 55 free-energy barriers to desorption from metals were 22% off, mostly too high, which passes, but is no better than guessing one value for all (rev-vdW-DF2 was 30% off, mostly too low, and misses). Without Au and Ag r²SCAN+rVV10's error is 32%, which would miss. The 31 on bare oxides and graphite were 18% off, which passes (rev-vdW-DF2 was 29% off, and misses). The 20 prefactors of desorption were 1.5 decades off, mostly too high, which only just passes, but is no better than guessing one value for all. The 16 free-energy barriers to a first reaction on metals were 26% off, mostly too low, which misses (rev-vdW-DF2 was 26% off, mostly too low, and misses). The 14 free-energy barriers to a layer's decomposition on metals were 51% off, mostly too high, which misses, and is no better than guessing one value for all (rev-vdW-DF2 was 50% off, and misses). The worst was four times too high, in a perfect layer that left its fragments no free site, and 3 more layers gave no value. The 10 chances that a precursor reacts at a collision were 4.2 decades off, too high in 8, which misses, and is no better than guessing one value for all (rev-vdW-DF2 was 4.0 decades off, too high in 8, and misses). About half of those references are our estimates from the dose that saturates a face, whereas the calculation is for its best site. The 12 chances that H₂ or CH₄ reacts at a collision with a metal were 1.6 decades off, too high in 12, which passes (rev-vdW-DF2 was 1.0 decades off, too high in 10, and passes). The 43 full layers' densities were 27% off, which misses. On metals the outcome was right for 42 of 43 molecules that react on heating, and 18 of 27 that leave whole, which misses. Another 5 of its slowest cases hadn't ended. No rate was checked for a precursor of Mo, Ru or Hf, on a native oxide, or for any precursor on a layer.", "definitions": "Energies are electronic ones, in eV, with no zero-point term. A binding energy, a top and a reaction energy count from the surface and the molecule apart, and are negative where they lie lower. A reaction's top is its highest saddle, or what stands in for one, and its products may lie higher still. Its barrier is that top above the whole molecule's bound state, as it's given. No barrier was searched between that state and the gas or a path's start, so the desorption barrier is taken as the binding's size. A reaction's values are those of the site where its path was followed, and its product may lie lower at another. A table of the fastest reaction's rates takes each method's own fastest at each temperature. But on a layer each reaction's way in from the gas was followed too, and gives the top where it's the harder step. A layer's loss counts from the intact layer, with any co-reactant apart. It's that of one of the better-held molecules, so a weaker one may go sooner, and the last ones later. A method that has no value for it is given r²SCAN+rVV10's in the fates. Those and the uptakes are a freshly dosed layer's, before any co-reactant. A star marks what is bound to the surface, and ·H a molecule or ligand that has taken up a hydrogen.", "rates": {"about": "Rates are by transition-state theory, from each named method's energies on r²SCAN+rVV10's structures, with a value for each temperature. The spread is the range of the methods' logarithms. rev-vdW-DF2 and optB88-vdW are close kin, so their agreement shows little. Gases are ideal, with their translation, rigid rotation, symmetry number and spin. Calculated vibrations are r²SCAN+rVV10's harmonic ones, of the whole molecule and of the surface's light atoms that it engages. A small imaginary one counts as real, and any under 50 cm⁻¹ is raised to that. Vibrations from the clean face are r²SCAN+rVV10's harmonic ones for the same sort of state without the inhibitor, so they leave out any entropy that crowding takes. Estimated vibrations come from a rule of ours, which turns a gas's rigid motions into soft vibrations and is fitted to calculated ones, so their prefactors are only typical ones. On 919 calculated states, most of them outside that fit, it misses the free energy's thermal part by 12% on average (about 13-fold in a rate at 280 °C), and by far more with bulky ligands, so it's shifted to match a like calculated state where there is one. Every site is taken to cover 0.2 nm², to match the calculated one, to ignore its neighbours and to trap each molecule that strikes it while it's empty. Desorption follows from that by detailed balance. “At once” marks a constant over kT/h, about 10¹³ s⁻¹, where this theory fails and no spread is given. A reaction's rate is how fast an unreacted site is converted for good, if that were its only reaction. A product can fall back until its by-product leaves, or until a further step uses it up, which is assumed to take a second. Only the time that a site spends unreacted is counted, so a rate can exceed that step's. A layer's group that leaves as a molecule counts as lost only once it's in the gas. The rate includes the wait for a molecule, so it can't exceed the collisions, and methods that all reach that limit may still differ on the barrier. Tunnelling, other conformers and a weakly bound molecule's free gliding are left out, so the spread isn't the whole error. These are single steps on an ideal face, and not rates of growth.", "celsius": [150, 250, 350], "pressures_Pa": {"precursor": 10, "inhibitor": 100, "co-reactant": 100}}, "surfaces": {"Cu(111)": {"is": "bare Cu(111)", "work_function_eV": {"r²SCAN+rVV10": 4.93}}, "HfO₂": {"is": "amorphous HfO₂ with 6.7 OH per nm²", "note": "This is one patch of 1.2 nm² of one glass, whose sites differ from each other and from other patches'.", "slab's_band_edges_from_the_vacuum_eV": {"r²SCAN+rVV10": {"highest_filled": -5.69, "lowest_empty": -1.4}, "HSE06-D3(BJ)": {"highest_filled": -6.39, "lowest_empty": -1.07}}}}, "precursor_on_the_clean_surfaces": {"Cu(111)": {"cell": "0.88 nm², 64 atoms before the gas, 4×4 k-points and 510 eV", "whole_molecule": {"held_by": "4 bonds between its Hf and the face's Cu and 3 bonds between its Cl and the face's Cu", "shortest_distances_Å": {"its Hf to the face's Cu": 2.51, "its Cl to the face's Cu": 2.43}, "its_most_stretched_bond": "Hf–Cl, by 8%", "bader_charge_of_the_bound_molecule_e": -0.3, "binding_energy_eV": {"r²SCAN+rVV10": -1.24, "rev-vdW-DF2": -0.72, "optB88-vdW": -0.78, "spread": "0.52 eV (42%)"}, "vibrations": "calculated", "desorption": {"log10_prefactor_per_second_at_250_C": 16.5, "log10_rate_constant_per_second": {"r²SCAN+rVV10": [3.0, 5.6, 7.4], "rev-vdW-DF2": [9.2, 10.6, 11.6], "optB88-vdW": [8.5, 10.1, 11.1], "spread": [6.2, 5.0, 4.2]}}}, "fastest_reaction_by_r²SCAN+rVV10_at_250_C": {"equation": "HfCl₄ → HfCl₃* + Cl*", "doubts": ["Some of these results are doubtful; see the notes after them."], "sort": "scission of its Hf–Cl bond", "lengths_at_its_top_Å": {"Hf–Cl, parting": 2.95}, "bader_charge_of_the_gas's_atoms_at_its_end_e": -0.21, "reaction_energy_eV": {"r²SCAN+rVV10": -1.19, "rev-vdW-DF2": -0.71, "optB88-vdW": -0.77, "spread": "0.48 eV (40%)"}, "vibrations": "calculated", "log10_prefactor_per_second_at_250_C": 12.8, "notes_on_the_results": {"doubts": ["By r²SCAN+rVV10 at 250 °C its product mostly falls back, so its rate rests on the assumed further step, and would be higher if that is quicker, as when its parts move apart on the metal or one of them desorbs."]}}}, "HfO₂": {"whole_molecule": {"held_by": "2 bonds between its Hf and the face's O, 1 bond between its Cl and the face's Hf and 2 hydrogen bonds between its Cl and the face's H", "shortest_distances_Å": {"its Hf to the face's O": 2.13, "its Cl to the face's Hf": 2.75, "its Cl to the face's H": 2.24}, "its_most_stretched_bond": "Hf–Cl, by 9%", "bader_charge_of_the_bound_molecule_e": -0.12, "binding_energy_eV": {"r²SCAN+rVV10": -2.85, "rev-vdW-DF2": -2.36, "optB88-vdW": -2.59, "HSE06-D3(BJ)": -3.03, "ωB97M-V": -3.01, "spread": "0.67 eV (24%)"}, "vibrations": "calculated", "desorption": {"log10_prefactor_per_second_at_250_C": 17.6, "log10_rate_constant_per_second": {"r²SCAN+rVV10": [-15.0, -8.7, -4.5], "rev-vdW-DF2": [-9.2, -4.1, -0.6], "optB88-vdW": [-11.9, -6.3, -2.5], "HSE06-D3(BJ)": [-17.2, -10.5, -6.0], "ωB97M-V": [-16.9, -10.3, -5.9], "spread": [8.0, 6.4, 5.4]}}}, "fastest_reaction_by_r²SCAN+rVV10_at_250_C": {"equation": "O–H* + HfCl₄ → O–HfCl₃* + HCl", "sort": "exchange of its Cl with the face's O–H", "lengths_at_its_top_Å": {"O–H, parting": 1.39, "H–Cl, forming": 1.43, "Hf–O, forming": 1.88}, "reaction_energy_with_the_by_product_in_the_gas_eV": {"r²SCAN+rVV10": -1.53, "rev-vdW-DF2": -1.23, "optB88-vdW": -1.38, "HSE06-D3(BJ)": -1.68, "ωB97M-V": -1.65, "spread": "0.45 eV (29%)"}, "desorption_barrier_of_the_by_product_eV": {"r²SCAN+rVV10": 0.39, "rev-vdW-DF2": 0.37, "optB88-vdW": 0.41, "HSE06-D3(BJ)": 0.42, "ωB97M-V": 0.34, "spread": "0.08 eV (21%)"}, "vibrations": "calculated", "log10_prefactor_per_second_at_250_C": 12.5}, "other_reactions": [{"equation": "HfCl₄ → HfCl₃* + Cl*", "r²SCAN+rVV10": {"reaction_energy_eV": -2.65}, "notes_on_the_results": {"doubts": ["At 250 °C its product mostly falls back."]}}]}}, "inhibitor_on_the_clean_surfaces": {"Cu(111)": {"cell": "0.88 nm², 64 atoms before the gas, 4×4 k-points and 510 eV", "whole_molecule": {"held_by": "no bond or hydrogen bond, going by distances", "shortest_distances_Å": {"its Cl to the face's Cu": 2.97}, "bader_charge_of_the_bound_molecule_e": -0.06, "binding_energy_eV": {"r²SCAN+rVV10": -0.75, "rev-vdW-DF2": -0.57, "optB88-vdW": -0.75, "spread": "0.18 eV (24%)"}, "vibrations": "calculated", "desorption": {"log10_prefactor_per_second_at_250_C": 17.1, "log10_rate_constant_per_second": {"r²SCAN+rVV10": [9.1, 10.7, 11.7], "rev-vdW-DF2": [11.3, 12.5, "at once"], "optB88-vdW": [9.2, 10.7, 11.8], "spread": [2.2, 1.8, null]}}}, "fastest_reaction_by_r²SCAN+rVV10_at_250_C": {"equation": "Si(nPr)Cl₃ → Si(nPr)Cl₂* + Cl*", "sort": "scission of its Si–Cl bond", "lengths_at_its_top_Å": {"Si–Cl, parting": 2.22}, "bader_charge_of_the_gas's_atoms_at_its_end_e": -0.68, "reaction_energy_eV": {"r²SCAN+rVV10": -1.54, "rev-vdW-DF2": -1.05, "optB88-vdW": -1.13, "spread": "0.49 eV (32%)"}, "vibrations": "calculated", "log10_prefactor_per_second_at_250_C": 12.4}, "other_reactions": [{"equation": "Si(nPr)Cl₃ → SiC₃H₇Cl₂* + Cl*", "r²SCAN+rVV10": {"reaction_energy_eV": -1.48}}]}, "HfO₂": {"doubts": ["Some of these results are doubtful; see the notes after them."], "whole_molecule": {"held_by": "1 bond between its Si and the face's O, 1 bond between its Cl and the face's Hf and 3 hydrogen bonds between its Cl and the face's H", "shortest_distances_Å": {"its Si to the face's O": 1.72, "its Cl to the face's Hf": 2.85, "its Cl to the face's H": 2.13}, "its_most_stretched_bond": "Si–Cl, by 14%", "bader_charge_of_the_bound_molecule_e": 0.05, "binding_energy_eV": {"r²SCAN+rVV10": -0.95, "rev-vdW-DF2": -0.71, "optB88-vdW": -0.93, "HSE06-D3(BJ)": -1.16, "ωB97M-V": -1.02, "spread": "0.45 eV (47%)"}, "vibrations": "calculated"}, "fastest_reaction_by_r²SCAN+rVV10_at_250_C": {"equation": "O–H* + Si(nPr)Cl₃ → O–Si(nPr)Cl₂* + HCl", "doubts": ["Some of these results are doubtful; see the notes after them."], "sort": "exchange of its Cl with the face's O–H", "lengths_at_its_top_Å": {"O–H, parting": 0.96, "Si–Cl, parting": 2.06, "H–Cl, forming": 2.87, "Si–O, forming": 2.31}, "desorption_barrier_of_the_by_product_eV": {"r²SCAN+rVV10": 0.3, "rev-vdW-DF2": 0.26, "optB88-vdW": 0.32, "HSE06-D3(BJ)": 0.33, "ωB97M-V": 0.27, "spread": "0.07 eV (23%)"}, "vibrations": "calculated", "log10_prefactor_per_second_at_250_C": 13.2, "notes_on_the_results": {"doubts": ["A stretch of its way has no located saddle, and a higher one may lie there."]}}, "other_reactions": [{"equation": "Si(nPr)Cl₃ → Si(nPr)Cl₂* + Cl*", "doubts": ["Some of these results are doubtful; see the notes after them."], "r²SCAN+rVV10": {"reaction_energy_eV": -1.77}, "notes_on_the_results": {"doubts": ["Another proposed path, which might be lower, came to nothing in DFT."]}}, {"equation": "Si(nPr)Cl₃ → SiC₃H₇Cl₂* + Cl*", "no_result": "DFT followed it, but its top, its product or its rate was unsound, so its values are left out. As calculated it wasn't clearly faster than those that are given, though it might be."}], "notes_on_the_results": {"doubts": ["The face has rearranged under the bound molecule, in that 1 of its Hf–O bonds parted. The binding includes that, and no barrier to it was searched for."]}}}, "inhibitor_layers": {"Cu(111)": {"form": "a layer of SiC₃H₇Cl₂ and Cl from Si(nPr)Cl₃, held by Si–Cu bonds (Si(nPr)Cl₃ → SiC₃H₇Cl₂* + Cl*)", "molecules_in_the_cell": 3, "molecules_per_nm2": 2.0, "height_Å": 5.7, "bonds_to_the_face_of_its_largest_fragment": {"Si–Cu": {"for_each_molecule": 1.3, "mean_Å": 2.43}, "Cl–Cu": {"for_each_molecule": 1.7, "mean_Å": 2.62}}, "share_of_the_face_hidden_from_above": 0.93, "widest_opening_from_above_Å": 1.0, "widest_opening_with_one_missing_Å": 4.2, "energy_of_adding_the_first_eV": {"r²SCAN+rVV10": -1.51, "rev-vdW-DF2": -1.01, "optB88-vdW": -1.06, "spread": "0.50 eV (33%)"}, "loss_by_heat": {"equation": "C₃H₇Cl₂Si* → C₃H₇* + Cl₂Si*", "doubts": ["Some of these results are doubtful; see the notes after them."], "reaction_energy_eV": {"r²SCAN+rVV10": 1.49, "rev-vdW-DF2": 1.47, "optB88-vdW": 1.52, "spread": "0.05 eV (3%)"}, "vibrations": "estimated", "log10_rate_of_crossing_its_top_per_molecule_per_second": {"r²SCAN+rVV10": [-5.5, -1.9, 0.6], "rev-vdW-DF2": [-4.8, -1.3, 1.1], "optB88-vdW": [-5.3, -1.7, 0.7], "spread": [0.7, 0.6, 0.5]}, "notes_on_the_results": {"doubts": ["By r²SCAN+rVV10 at 250 °C its product mostly falls back, so its rate of crossing is an upper limit on its decomposing by this path.", "Its top has no imaginary vibration among the atoms that were moved, so it's very flat, or needs more of the face to move.", "In C₃H₇Cl₂Si* → C₃H₇* + Cl₂Si* nothing was followed to the gas. Its products lie where the path ended, which may be far above their lowest places. So the molecule may decompose nearly as fast as it crosses that top."]}}, "loss_by_H₂O": {"equation": "C₃H₇Cl₂Si* + H₂O → C₃H₈Cl₂Si + OH*", "doubts": ["Some of these results are doubtful; see the notes after them."], "reaction_energy_with_the_by_product_in_the_gas_eV": {"r²SCAN+rVV10": 0.85, "rev-vdW-DF2": 0.86, "optB88-vdW": 0.91, "spread": "0.06 eV (7%)"}, "vibrations": "calculated", "log10_rate_per_molecule_per_second": {"r²SCAN+rVV10": [-6.4, -4.8, -3.7], "rev-vdW-DF2": [-8.0, -6.1, -4.8], "optB88-vdW": [-7.3, -5.5, -4.3], "spread": [1.6, 1.3, 1.1]}, "notes_on_the_results": {"doubts": ["This is of H₂O's binding. The face has rearranged under the bound molecule, in that 1 of its Cu–Cl bonds parted. The binding includes that, and no barrier to it was searched for."]}}}, "HfO₂": {"form": "a layer of SiC₃H₇Cl₂ from Si(nPr)Cl₃, held by Si–O bonds, in place of some of the face's H (Si(nPr)Cl₃ + H* → SiC₃H₇Cl₂* + HCl)", "molecules_in_the_cell": 3, "molecules_per_nm2": 2.5, "height_Å": 4.2, "bonds_to_the_face": {"Si–O": {"for_each_molecule": 1.0, "mean_Å": 1.61}, "Cl–Hf": {"for_each_molecule": 0.3, "mean_Å": 3.03}}, "share_of_the_face_hidden_from_above": 0.82, "widest_opening_from_above_Å": 2.7, "widest_opening_with_one_missing_Å": 5.2, "face's_protons_left_in_the_cell": {"O–H": 5}, "energy_of_adding_the_first_eV": {"r²SCAN+rVV10": -1.02, "rev-vdW-DF2": -0.87, "optB88-vdW": -1.08, "HSE06-D3(BJ)": -1.16, "ωB97M-V": -1.11, "spread": "0.29 eV (28%)"}, "loss_by_heat": {"equation": "C₃H₇Cl₂OSi* + H* → C₃H₈Cl₂OSi", "doubts": ["Some of these results are doubtful; see the notes after them."], "note": "In r²SCAN+rVV10 its top is crossed far faster than this, and the rate is set by the escape of what leaves.", "reaction_energy_with_the_by_product_adsorbed_eV": {"r²SCAN+rVV10": 1.08, "rev-vdW-DF2": 1.03, "optB88-vdW": 1.02, "HSE06-D3(BJ)": 1.09, "ωB97M-V": 1.12, "spread": "0.10 eV (9%)"}, "reaction_energy_with_the_by_product_in_the_gas_eV": {"r²SCAN+rVV10": 2.61, "rev-vdW-DF2": 2.35, "optB88-vdW": 2.67, "HSE06-D3(BJ)": 2.68, "ωB97M-V": 2.79, "spread": "0.44 eV (17%)"}, "vibrations": "calculated", "log10_rate_per_molecule_per_second": {"r²SCAN+rVV10": [-11.1, -5.4, -1.5], "rev-vdW-DF2": [-7.9, -2.8, 0.6], "optB88-vdW": [-11.7, -5.9, -1.9], "HSE06-D3(BJ)": [-11.9, -6.0, -2.0], "ωB97M-V": [-13.1, -7.0, -2.9], "spread": [5.2, 4.2, 3.5]}, "notes_on_the_results": {"doubts": ["The layer is crowded, in that its weakest molecule gains 0.5 eV less than a lone one in r²SCAN+rVV10. Any one molecule's loss can relieve that, so a fast loss may only thin the layer."]}}, "loss_by_H₂O": {"equation": "C₃H₇Cl₂OSi* + H₂O → C₃H₈Cl₂OSi + OH*", "doubts": ["Some of these results are doubtful; see the notes after them."], "reaction_energy_with_the_by_product_in_the_gas_eV": {"r²SCAN+rVV10": 0.94, "rev-vdW-DF2": 0.85, "optB88-vdW": 1.08, "HSE06-D3(BJ)": 1.12, "ωB97M-V": 1.08, "spread": "0.27 eV (29%)"}, "vibrations": "calculated", "log10_rate_per_molecule_per_second": {"r²SCAN+rVV10": [-2.6, -1.1, -0.6], "rev-vdW-DF2": [-2.2, -1.5, -1.0], "optB88-vdW": [-4.2, -1.9, -0.9], "HSE06-D3(BJ)": [-4.7, -2.4, -1.4], "ωB97M-V": [-4.3, -2.5, -1.9], "spread": [2.5, 1.4, 1.3]}, "notes_on_the_results": {"doubts": ["The layer is crowded, in that its weakest molecule gains 0.5 eV less than a lone one in r²SCAN+rVV10. Any one molecule's loss can relieve that, so a fast loss may only thin the layer."]}}}}, "precursor_on_a_full_layer": {"Cu(111)": {"note": "These take the layer as given, though r²SCAN+rVV10 doesn't show it to stay at 350 °C.", "cell": "1.48 nm², with 150 atoms in the slab and its layer, 2×2 k-points and a cutoff of 510 eV", "whole_molecule": {"held_by": "no bond or hydrogen bond, going by distances", "shortest_distances_Å": {"its Cl to an inhibitor's Cl": 3.6}, "height_of_its_Hf_above_the_undisturbed_layer's_highest_heavy_atom_Å": 1.9, "bader_charge_of_the_bound_molecule_e": 0.0, "binding_energy_eV": {"r²SCAN+rVV10": -0.45, "rev-vdW-DF2": -0.4, "optB88-vdW": -0.58, "spread": "0.18 eV (40%)"}, "vibrations": "estimated", "desorption": {"log10_rate_constant_per_second": {"r²SCAN+rVV10": [12.4, "at once", "at once"], "rev-vdW-DF2": ["at once", "at once", "at once"], "optB88-vdW": [10.9, 12.0, 12.7]}}}, "reactions": "The products of scission of its Hf–Cl bond didn't keep their bonds as DFT relaxed them. The products of an attack at the Cl that anchors the inhibitor, with a ligand going to the face's Cu didn't keep their bonds as DFT relaxed them."}, "HfO₂": {"doubts": ["Some of these results are doubtful; see the notes after them."], "not_searched": ["The products of scission of its Hf–Cl bond were only the bound precursor, with a bridging ligand."], "whole_molecule": {"held_by": "bonding of its Hf to the face's O, bonding of its Cl to the face's Hf and bonding of its Hf to an inhibitor's Cl", "shortest_distances_Å": {"its Hf to an inhibitor's Cl": 2.81, "its Cl to the face's Hf": 2.69, "its Hf to the face's O": 2.13}, "height_of_its_Hf_above_the_undisturbed_layer's_highest_heavy_atom_Å": -2.6, "bader_charge_of_the_bound_molecule_e": -0.08, "binding_energy_eV": {"r²SCAN+rVV10": -0.94, "rev-vdW-DF2": -0.79, "optB88-vdW": -1.12, "HSE06-D3(BJ)": -1.2, "ωB97M-V": -1.06, "spread": "0.41 eV (44%)"}, "vibrations": "estimated", "desorption": {"log10_prefactor_per_second_at_250_C": 18.2, "log10_rate_constant_per_second": {"r²SCAN+rVV10": [7.2, 9.3, 10.7], "rev-vdW-DF2": [8.9, 10.7, 11.9], "optB88-vdW": [5.0, 7.5, 9.2], "HSE06-D3(BJ)": [4.0, 6.8, 8.6], "ωB97M-V": [5.7, 8.1, 9.7], "spread": [4.9, 3.9, 3.3]}}}, "other_reactions": [{"equation": "O–[C₃H₇Cl₂Si]* + HfCl₄ → O–HfCl₃* + [C₃H₇Cl₂Si]Cl*, where the inhibitor's group is in square brackets", "doubts": ["Some of these results are doubtful; see the notes after them."], "r²SCAN+rVV10": {"reaction_energy_eV": 0.77}, "notes_on_the_results": {"doubts": ["At 250 °C its product mostly falls back.", "Its saddle wasn't followed down to the reactants and the products.", "Other bonds changed too, or an inhibitor was pushed up, and the energies include that."]}}], "notes_on_the_results": {"doubts": ["Other bonds changed too, or an inhibitor was pushed up, and the energies include that."]}}}, "precursor_on_a_layer_with_one_molecule_missing": {"Cu(111)": {"note": "These take the layer as given, though r²SCAN+rVV10 doesn't show it to stay at 350 °C.", "cell": "1.48 nm², with 136 atoms in the slab and its layer, 2×2 k-points and a cutoff of 510 eV", "not_searched": ["No further reaction was searched, since in the learned potential the precursor reacts freely with the face itself."], "whole_molecule": {"held_by": "bonding of its Hf to an inhibitor's Cl, bonding of its Hf to the face's Cu and bonding of its Cl to the face's Cu", "shortest_distances_Å": {"its Cl to the face's Cu": 2.41, "its Hf to the face's Cu": 2.92, "its Hf to an inhibitor's Cl": 2.47}, "height_of_its_Hf_above_the_undisturbed_layer's_highest_heavy_atom_Å": -1.6, "bader_charge_of_the_bound_molecule_e": -0.09, "binding_energy_eV": {"r²SCAN+rVV10": -1.51, "rev-vdW-DF2": -1.1, "optB88-vdW": -1.25, "spread": "0.41 eV (27%)"}, "vibrations": "estimated", "desorption": {"log10_prefactor_per_second_at_250_C": 16.8, "log10_rate_constant_per_second": {"r²SCAN+rVV10": [-0.5, 2.9, 5.1], "rev-vdW-DF2": [4.5, 6.9, 8.5], "optB88-vdW": [2.7, 5.4, 7.3], "spread": [5.0, 4.0, 3.4]}}}, "fastest_reaction_by_r²SCAN+rVV10_at_250_C": {"equation": "HfCl₄ → HfCl₃* + Cl*", "doubts": ["Some of these results are doubtful; see the notes after them."], "sort": "scission of its Hf–Cl bond", "lengths_at_its_top_Å": {"Hf–Cl, parting": 3.1}, "reaction_energy_eV": {"r²SCAN+rVV10": -1.44, "rev-vdW-DF2": -0.9, "optB88-vdW": -0.99, "spread": "0.54 eV (38%)"}, "vibrations": "from the clean face and estimated", "log10_prefactor_per_second_at_250_C": 13.1, "notes_on_the_results": {"doubts": ["By r²SCAN+rVV10 at 250 °C its product mostly falls back, so its rate rests on the assumed further step, and would be higher if that is quicker, as when its parts move apart on the metal or one of them desorbs."]}}}, "HfO₂": {"not_searched": ["The products of scission of its Hf–Cl bond didn't keep their bonds as DFT relaxed them."], "whole_molecule": {"held_by": "bonding of its Hf to the face's O and bonding of its Cl to the face's Hf", "shortest_distances_Å": {"its Cl to the face's Hf": 3.02, "its Hf to the face's O": 2.2}, "height_of_its_Hf_above_the_undisturbed_layer's_highest_heavy_atom_Å": -3.7, "bader_charge_of_the_bound_molecule_e": -0.11, "binding_energy_eV": {"r²SCAN+rVV10": -1.88, "rev-vdW-DF2": -1.49, "optB88-vdW": -1.8, "HSE06-D3(BJ)": -2.14, "ωB97M-V": -2.16, "spread": "0.67 eV (36%)"}, "vibrations": "estimated", "desorption": {"log10_prefactor_per_second_at_250_C": 18.4, "log10_rate_constant_per_second": {"r²SCAN+rVV10": [-4.0, 0.3, 3.2], "rev-vdW-DF2": [0.6, 4.0, 6.3], "optB88-vdW": [-3.0, 1.1, 3.9], "HSE06-D3(BJ)": [-7.1, -2.2, 1.1], "ωB97M-V": [-7.3, -2.4, 0.9], "spread": [7.9, 6.4, 5.4]}}}, "fastest_reaction_by_r²SCAN+rVV10_at_250_C": {"equation": "O–H* + HfCl₄ → O–HfCl₃* + HCl", "doubts": ["Some of these results are doubtful; see the notes after them."], "sort": "exchange of its Cl with the face's O–H", "lengths_at_its_top_Å": {"O–H, parting": 1.48, "H–Cl, forming": 1.38, "Hf–O, forming": 2.16}, "reaction_energy_with_the_by_product_in_the_gas_eV": {"r²SCAN+rVV10": -0.91, "rev-vdW-DF2": -0.66, "optB88-vdW": -0.91, "HSE06-D3(BJ)": -1.16, "ωB97M-V": -1.13, "spread": "0.50 eV (55%)"}, "desorption_barrier_of_the_by_product_eV": {"r²SCAN+rVV10": 0.29, "rev-vdW-DF2": 0.28, "optB88-vdW": 0.33, "HSE06-D3(BJ)": 0.32, "ωB97M-V": 0.28, "spread": "0.05 eV (17%)"}, "vibrations": "calculated and from the clean face and estimated", "log10_prefactor_per_second_at_250_C": 13.1, "notes_on_the_results": {"doubts": ["Other bonds changed too, or an inhibitor was pushed up, and the energies include that."]}}, "other_reactions": [{"equation": "O–[C₃H₇Cl₂Si]* + HfCl₄ → O–HfCl₃* + [C₃H₇Cl₂Si]Cl*, where the inhibitor's group is in square brackets", "doubts": ["Some of these results are doubtful; see the notes after them."], "r²SCAN+rVV10": {"reaction_energy_eV": -0.52}, "notes_on_the_results": {"doubts": ["At 250 °C its product mostly falls back.", "Its saddle wasn't followed down to the reactants and the products.", "Other bonds changed too, or an inhibitor was pushed up, and the energies include that."]}}]}}, "comparison": {"about": "These are calculated steps on ideal slabs, and no forecast of whether or where a film grows, even where the methods agree. A rule that we built on such steps called 22 of 50 published cases of selective deposition rightly (44%), where always saying “no selectivity” gets 25. What follows comes from the same states as the rates above. The precursor's uptake is how often an empty site gains it for at least a second. Where the bound molecule stays that long, every collision is assumed to count, less any that a calculated saddle before that state turns back. Otherwise it's the collisions times the chance of its likeliest reaction that leaves its central atom there. It has a range where a product can fall back or carry that atom off, or where the whole molecule, if it ignored its neighbours, would fill most sites but leaves within a second, as the further step that uses that state up takes a second or no time. Where r²SCAN+rVV10 has a by-product leave within that second, its calculated exit is the further step, and gives no range. By our own criterion the inhibitor stays where a lone molecule takes the layer's form within 100 s at 100 Pa, and then can't return to the gas within a second. A form that loses an H to a metal, or an acidic one to a bare metallic nitride's N or a metal's adsorbed O (whose hop to the metal is assumed), stays instead unless it's over 0.2 eV uphill in free energy, with that H adsorbed or gone as H₂ at 0.1 Pa, and always where we lack the H's energy. The layer is then taken to be complete, unless heat removes one of its molecules, or takes one over the top of a scission on a metal (other than a β hydrogen's), within a second, which may only thin it, and the precursor then has no rate. Nor has it where a form that wouldn't last crosses such a top, or loses one of two fragments other than H, sooner than it returns to the gas. Otherwise, where no form stays the surface is taken to be clean, though a few molecules may still break there, and where only another form does, whose layer wasn't calculated, the precursor has no rate. A layer is full by our own cut-off on what a further molecule gains, and a missing molecule's site is as it was before the inhibitor came. Further bonds, cross-links and reactions of a molecule's leftover ligands are left out, and only a few sorts of loss were searched. A form that has given off a by-product is assumed not to return, though on a hydroxylated oxide it might, by taking a neighbouring OH's proton.", "the_inhibitor's_fate": {"Cu(111)": {"r²SCAN+rVV10": ["stays", "stays", "may decompose"], "rev-vdW-DF2": ["reacts too slowly to stay", "reacts too slowly to stay", "doesn't stay"], "optB88-vdW": ["reacts too slowly to stay", "reacts too slowly to stay", "doesn't stay"]}, "HfO₂": {"r²SCAN+rVV10": ["stays", "stays", "stays"], "rev-vdW-DF2": ["stays", "stays", "thins or decomposes"], "optB88-vdW": ["stays", "stays", "stays"], "HSE06-D3(BJ)": ["stays", "stays", "stays"], "ωB97M-V": ["stays", "stays", "stays"]}}, "log10_of_the_precursor's_uptake_on_Cu(111)_over_that_on_HfO₂": {"without the inhibitor": {"r²SCAN+rVV10": ["-3.0 to 0.0", "-5.5 to 0.0", "-7.2 to 0.0"], "rev-vdW-DF2": ["-8.8 to 0.0", "-10.2 to 0.0", "-11.1 to -0.1"], "optB88-vdW": ["-8.1 to 0.0", "-9.6 to 0.0", "-10.6 to 0.0"], "spread": [5.8, 4.7, 3.9]}}, "at_250_C": {"the inhibitor": "By r²SCAN+rVV10, on Cu(111) the inhibitor stays, and on HfO₂ it stays. On Cu(111) heat breaks up a better-held molecule of the layer in very roughly 10^2 s (C₃H₇Cl₂Si* → C₃H₇* + Cl₂Si*, +1.5 eV), though its fragments lie so high, where its path ended, that they would nearly always rejoin. What that leaves can differ from the calculated gap. On Cu(111) each of its molecules keeps a reactive group on its Si, whose further reactions are left out. On HfO₂ H₂O removes a better-held molecule of the layer in about 10^1 s (C₃H₇Cl₂OSi* + H₂O → C₃H₈Cl₂OSi + OH*, +0.9 eV), which may only thin it, as it's crowded. What that leaves can differ from the calculated gap. On HfO₂ one more molecule would still lower the free energy, by about 0.2 eV, so a real layer may be denser, and may block better. On HfO₂ each of its molecules keeps a reactive group on its Si, whose further reactions are left out. By rev-vdW-DF2 and optB88-vdW, on Cu(111) it reacts too slowly to stay. The film's own surface is like HfO₂, so in this model further doses of the inhibitor would fare on the film as they do there.", "without the inhibitor": "By r²SCAN+rVV10, on Cu(111) the precursor is taken up by reacting (HfCl₄ → HfCl₃* + Cl*), at about 10^-1 s⁻¹, or at about 10^4 s⁻¹ if that product, which can fall back, is used up at once. On HfO₂ the precursor binds by 2.8 eV and stays, and is assumed to be taken up at every collision, which is an upper limit, as any barrier on its way in is left out. Its calculated uptake is left undecided between the two by all 3 methods."}}}